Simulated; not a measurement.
{"formula": "Fe2(HPO3)F2", "space_group": "Pnma", "property": "effective masses", "method": {"name": "r²SCAN+U without spin–orbit coupling or phonons, as the bare bands' conductivity masses, averaged over each edge's carriers at 300 K", "program": "The DFT code and BoltzTraP2 26.3.1"}, "notes": ["A carrier's mass is the harmonic mean over directions.", "The distance to the next band is the least at one k-point, among the states within 0.1 eV of the edge.", "The moments are held in their order, which a real crystal may have lost at 300 K. Another order, even of nearly the same energy, can halve or double a heavy mass.", "Values are capped at 50 mₑ. A heavier mass is only rough, and the interpolation's noise can make it far too light.", "These masses can depend strongly on the U, and with the same U two codes differed by a quarter in one of our tests. Real carriers in such a crystal may hop as small polarons, which are left out.", "Coordinates of k are in the reciprocal axes of the conventional cell.", "The remaining notes are on the crystal's structure and ground state.", "In our tests on oxides, the gap in r²SCAN with a U missed measured ones by 0.5 eV on average, and was about as often too wide as too narrow.", "r²SCAN+U can choose the wrong magnetic order, or give one to a crystal that really has none."], "caution": "Some of these results are doubtful; see the notes after them.", "structure": {"cell": {"a": 7.347, "b": 10.058, "c": 5.496}, "sites": [["Fe", "8d", 0.0979, 0.0617, 0.2476], ["H", "4c", 0.2579, 0.25, 0.8149], ["P", "4c", 0.3366, 0.25, 0.5847], ["O", "4c", 0.1821, 0.25, 0.3935], ["O", "8d", 0.0469, 0.6243, 0.0641], ["F", "8d", 0.1524, 0.5465, 0.5817]], "relaxed_in": "r²SCAN+U (U = 2.5 eV on Fe)", "starting_structure": "a calculated one from the Materials Project"}, "values": {"electron_mass_mₑ": 43, "electron_masses_by_direction_mₑ": {"along b": 28, "along c": 43, "along a": "over 50"}, "electron_density_of_states_mass_mₑ": 21, "effective_density_of_conduction_states_at_300_K_per_cm3": 2.5e+21, "conduction_bottom_at": "zone-boundary point k = (0, 0, 0.5)", "distance_to_the_next_conduction_band_of_its_spin_eV": 0.0, "hole_mass_mₑ": 18, "hole_masses_by_direction_mₑ": {"along b": 8.5, "along c": 21, "along a": "over 50"}, "hole_density_of_states_mass_mₑ": 15, "effective_density_of_valence_states_at_300_K_per_cm3": 1.4e+21, "valence_top_at": "zone-boundary point k = (0, 0, 0.5)", "distance_to_the_next_valence_band_of_its_spin_eV": 0.0}, "ground_state": {"method": "r²SCAN+U", "program": "dft", "energy_above_hull_meV_per_atom": 0, "magnetic_order": "antiferromagnetic"}, "notes_on_the_results": {"notes": ["Electrons, whose edge lies at the zone-boundary point k = (0, 0, 0.5): 27.8 mₑ along b, 43.3 along c and 92 along a, with a harmonic mean of 42.9. Their density-of-states mass, with all bands and valleys, is 21.3 mₑ. At the edge's own wavevector, the next band of its spin lies 0.05 eV higher. Among the states within 0.1 eV of the edge, that vertical distance falls to zero.", "Holes, whose edge lies at the zone-boundary point k = (0, 0, 0.5): 8.47 mₑ along b, 21.2 along c and over 1200 along a, with a harmonic mean of 18.1. Their density-of-states mass, with all bands and valleys, is 14.7 mₑ. At the edge's own wavevector, the next band of its spin lies 0.13 eV lower. Among the states within 0.1 eV of the edge, that vertical distance falls to zero."], "on_the_method": {"known_error": "We have no test on magnets or on bands as narrow as its electrons' and holes', whose masses depend strongly on the functional and the U, and whose real carriers often hop as small polarons."}}, "run_times": {"this_property": ["r²SCAN+U single point with band energies, 6 runs (36 atoms, 96 k-points, spin-polarised): from 32 s (bands at 1 k-point) to 2.4 min (bands at 320 k-points) on 16 vCPUs (AMD EPYC), summing to 8.2 min.", "BoltzTraP2, band interpolation and Boltzmann transport (36 atoms, 24 bands, 253 irreducible k-points): 8 s on 4 vCPUs (AMD EPYC).", "Together these used 2.2 vCPU-hours."]}}